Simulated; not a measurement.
{"formula": "Fr3Co2Br8", "space_group": "R-3m", "property": "electric field gradients and quadrupole couplings", "method": {"name": "r²SCAN+U+rVV10 (U = 2.3 eV on Co)", "program": "dft", "known_error": "In our tests on 74 crystals, none a known magnet or with a U, 83 quadrupole couplings lay typically 10% from the measured ones, but small ones can be far off, and in four salts with nearly degenerate d orbitals Fe's Mössbauer splittings were mostly 1.6 to 3 times too large."}, "notes": ["The gradients are for atoms at rest. Vzz is the tensor's principal value of largest size. A coupling is the size of eQVzz/h, for the isotope's tabulated quadrupole moment Q (Stone, IAEA, INDC(NDS)-0833, 2021). A site's number counts its element's sites in the structure's order.", "We haven't compared a gradient at Fr1 and Fr2 with measurement, so the known error doesn't cover it.", "The gradients are those of the magnetic state, whose order, uneven filling of the orbitals or slight distortion can give a site a gradient or an asymmetry that the structure's symmetry forbids. Where it makes a site's atoms differ, the largest is given. An NQR line leaves out the hyperfine field of that order, which would split it.", "The values leave out spin–orbit coupling.", "The remaining notes are on the crystal's structure and ground state.", "Nearly all the compounds of Fr from which the hull is built are copies of like elements' compounds, so a missing competing phase is likelier than usual.", "r²SCAN+U+rVV10 can choose the wrong magnetic order, or give one to a crystal that really has none."], "caution": "The crystal's structure or ground state is in some doubt; see the notes after the results.", "values": {"sites": {"Fr1": {"Vzz_1e21_V_per_m2": -13.2, "asymmetry": 0.0}, "Fr2": {"Vzz_1e21_V_per_m2": 2.85, "asymmetry": 0.0}, "Co": {"Vzz_1e21_V_per_m2": 0.23, "asymmetry": 0.0, "isotope": "59Co", "quadrupole_coupling_size_MHz": 2.31, "highest_NQR_line_MHz": 0.495}, "Br1": {"Vzz_1e21_V_per_m2": 16.8, "asymmetry": 0.0, "Vzz_axis": "along c (towards a neighbouring Co)", "isotope": "79Br", "quadrupole_coupling_size_MHz": 126, "highest_NQR_line_MHz": 62.8}, "Br2": {"Vzz_1e21_V_per_m2": 24.1, "asymmetry": 0.14, "Vzz_axis": "towards a neighbouring Co", "isotope": "79Br", "quadrupole_coupling_size_MHz": 180, "highest_NQR_line_MHz": 90.3}}}, "structure": {"cell": {"a": 7.426, "c": 30.248}, "sites": [["Fr", "3a", 0, 0, 0], ["Fr", "6c", 0, 0, 0.2083], ["Co", "6c", 0, 0, 0.4064], ["Br", "6c", 0, 0, 0.3279], ["Br", "18h", 0.1623, 0.8377, 0.1035]], "relaxed_in": "r²SCAN+U+rVV10 (U = 2.3 eV on Co)", "starting_structure": "a guess, made by putting other elements into another crystal's structure, with its cell estimated from like compounds, by learned potentials and a fit to DFT's volumes"}, "ground_state": {"method": "r²SCAN+U+rVV10", "program": "dft", "energy_above_hull_meV_per_atom": 66, "magnetic_order": "ferromagnetic", "kind_of_order_is_decided_in_this_method": false}, "notes_on_the_results": {"notes": ["By Löwdin's projections, Br1's p orbital along the axis of Vzz holds 1.77 electrons, and the two across it 1.92 each on average; Br2's p orbital along the axis of Vzz holds 1.71 electrons, and the two across it 1.93 each on average. These counts move charge from anions to cations, so they compare only between sites with like neighbours, and to about 0.03 electron. In our tests such counts followed large changes of a gradient, but not always those of about 10%.", "At Fr1, Fr2 and Co, a coarser mesh of k-points may change the gradient by up to a quarter, or by 0.04 × 10²¹ V/m² where it is small.", "The remaining notes are on the crystal's structure and ground state.", "The magnetic order is undecided, since the lowest states are too close to rank with confidence.", "The electrons with a U may settle in several states, and this is the lowest that a search found in this cell.", "The crystal comes out as a metal with its U, which suits insulators: a U favours moments, and an order of charges or orbitals that would open a gap can be missed."]}, "run_times": {"this_property": ["r²SCAN+U+rVV10 single point with electric field gradients, 2 runs (13 atoms, spin-polarised): 83 s (196 k-points) and 91 s (500 k-points) on 16 vCPUs (Intel Xeon).", "r²SCAN+U+rVV10 single point (13 atoms, 196 k-points, spin-polarised): 70 s on 16 vCPUs (Intel Xeon).", "Together these used 65 vCPU-minutes."]}}